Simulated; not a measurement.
{"guest": "Sb", "face": "IrSi(011)", "about": "Sb in place of Ir, from the face inwards. That bears on whether it gathers at the face of a growing film of IrSi, or is buried in it. The face was cut from the crystal with a = 5.56, b = 3.29, c = 6.27 Å, with Si outermost.", "method": "Plane-wave PAW DFT in VASP 6.6.1, with its usual datasets at 450 eV. rev-vdW-DF2 made the structures, from the proposals of the learned potential PET-MAD. RPBE, BEEF-vdW and r²SCAN+rVV10 are single points on those, with all lengths scaled to each one's own lattice. The face is an ideal one, in a small cell with no other defect, and energies are electronic unless they say otherwise. The slab is Ir32Si32, 10.3 Å thick with its lowest 20 atoms held, in a cell of 0.79 nm² by 24.1 Å. Its k-mesh is 3×3 for structures and 4×4 shifted for energies, which are extrapolated from a Gaussian smearing of 0.2 eV, and have a dipole correction. The slab's runs have no spin, and each state was tested for a magnet from one start in rev-vdW-DF2. Against rev-vdW-DF2's, lengths are +0.6% in RPBE, +0.3% in BEEF-vdW, -0.5% in r²SCAN+rVV10. The guest is counted from SbH3 less 3/2 H2, in the gas, and the atom that it replaces from solid Ir, which needn't be in equilibrium with this compound.", "search": "One Ir atom was replaced in each of 3 of its planes. At each site, PET-MAD relaxed 32 starts up to 1.5 Å off the site, and DFT the lowest one or two that stayed within 2.4 Å of it and left the other atoms on theirs. Any structure in which whole planes of the film had slid was set aside, even if lower, since these values are for the unfaulted film. The guest may be lower between the atoms, on top of the face, or where a neighbour has filled the site, none of which is sought here, and nor is any barrier.", "known_errors": ["Our check against measurements, mostly quoted ones, had only lone atoms in pure metals, with no halogen and only two on a lattice site. It added the interstitials' zero-point energies. For the deepest H's energy against the enthalpy of solution in the bulk, in 14 cases (H), rev-vdW-DF2 was off by a mean 0.11 eV (24% of their mean size), and by 21% in the changes between them, which met our mark. The first figure is 42% in RPBE, 52% in BEEF-vdW and 23% in r²SCAN+rVV10. For the face's state against the deepest, beside the enthalpy of segregation, in 15 cases (C, S, Si and H), rev-vdW-DF2 was off by a mean 0.29 eV (23% of their mean size), and by 56% in the changes between them, which missed our mark. The first figure is 25% in RPBE, 25% in BEEF-vdW and 30% in r²SCAN+rVV10. Those on a lattice site were off by 0.70 eV (50%) and 0.75 eV (79%), against measurements that we had marked beforehand as weak.", "In random samples, the differences between a case's states and tops moved by a mean 0.01 eV (1% of their mean size) and at most 0.10 eV, in 174 cases, with two more k-points each way in rev-vdW-DF2. Lone atoms' formation energies then moved by a mean 0.01 eV (1% of their mean size) and at most 0.14 eV, in 171 cases. The Bader charges' grid wasn't tested.", "Our DFT code, a second code with its own datasets, differed on the energies between states and tops by a mean 0.02 eV (1% of their mean size) and at most 0.14 eV, in 122 cases, and in r²SCAN+rVV10 by a mean 0.02 eV (1% of their mean size) and at most 0.15 eV, in 122 cases. It didn't repeat the formation energies.", "On lattice sites, a larger slab moved those differences in rev-vdW-DF2 by a mean 0.11 eV (13% of their mean size) and at most 0.53 eV, in 18 cases, and the formation energies by a mean 0.09 eV (5% of their mean size) and at most 0.59 eV, in 20 cases.", "Between the atoms, a larger slab moved those differences in rev-vdW-DF2 by a mean 0.08 eV (4% of their mean size) and at most 0.37 eV, in 9 cases, and the formation energies by a mean 0.05 eV (4% of their mean size) and at most 0.20 eV, in 9 cases.", "With three times the starts, on the same potential, 1 of 119 states and 1 of 15 tops were new or over 0.05 eV lower."], "sites": [{"site_under_the_outermost_atoms_Å": 0.6, "the_guest_lies": "beside or over the vacancy, rather than in it", "formation_energy_eV": {"rev-vdW-DF2": -1.17, "RPBE": -0.48, "BEEF-vdW": -0.77, "r²SCAN+rVV10": -0.93, "range": "0.69 eV, 82% of their mean size", "signs": "agree"}, "energy_over_that_at_3.5_Å_eV": {"rev-vdW-DF2": -2.39, "RPBE": -2.22, "BEEF-vdW": -2.31, "r²SCAN+rVV10": -2.38, "range": "0.17 eV, 7% of their mean size", "signs": "agree"}, "in_rev-vdW-DF2": {"move_off_the_site_Å": 1.67, "height_over_the_clean_face's_outermost_atoms_Å": 0.94, "nearest_neighbours_Å": {"Ir": [2.64, 3.13], "Si": [2.82, 2.97, 3.0]}, "bader_charge_e": 0.35, "largest_move_of_a_film_atom_Å": 0.4, "it_and_its_neighbours_Å": "Sb 0.00 0.00 0.94; Ir 1.78 1.16 -0.62; Si 0.50 -2.61 -0.01; Si -2.51 -1.23 -0.07; Si -0.43 1.62 -1.55; Ir -2.55 1.09 -0.52"}}, {"site_under_the_outermost_atoms_Å": 0.8, "the_guest_lies": "beside or over the vacancy, rather than in it", "formation_energy_eV": {"rev-vdW-DF2": -0.99, "RPBE": -0.27, "BEEF-vdW": -0.58, "r²SCAN+rVV10": -0.73, "range": "0.72 eV, 112% of their mean size", "signs": "agree"}, "energy_over_that_at_3.5_Å_eV": {"rev-vdW-DF2": -2.2, "RPBE": -2.01, "BEEF-vdW": -2.11, "r²SCAN+rVV10": -2.18, "range": "0.19 eV, 9% of their mean size", "signs": "agree"}, "in_rev-vdW-DF2": {"move_off_the_site_Å": 1.92, "height_over_the_clean_face's_outermost_atoms_Å": 0.91, "nearest_neighbours_Å": {"Ir": [2.63, 2.99], "Si": [2.87, 3.01, 3.04]}, "bader_charge_e": 0.36, "largest_move_of_a_film_atom_Å": 0.22, "it_and_its_neighbours_Å": "Sb 0.00 0.00 0.91; Ir 0.60 2.06 -0.61; Si -2.77 0.00 0.18; Ir 1.61 -2.10 -0.47; Si -0.64 -2.79 -0.01; Si 1.67 0.05 -1.62"}}, {"site_under_the_outermost_atoms_Å": 3.5, "the_guest_lies": "in the site", "formation_energy_eV": {"rev-vdW-DF2": 1.21, "RPBE": 1.74, "BEEF-vdW": 1.54, "r²SCAN+rVV10": 1.45, "range": "0.53 eV, 36% of their mean size", "signs": "agree"}, "in_rev-vdW-DF2": {"move_off_the_site_Å": 0.23, "height_over_the_clean_face's_outermost_atoms_Å": -3.33, "nearest_neighbours_Å": {"Si": [2.68, 2.69, 2.73, 2.82, 2.84, 2.92], "Ir": [2.71, 2.73, 2.77, 2.87]}, "bader_charge_e": 0.43, "largest_move_of_a_film_atom_Å": 0.59, "it_and_its_neighbours_Å": "Sb 0.00 0.00 -3.33; Si 0.16 2.50 -2.39; Si 1.04 0.60 -5.73; Ir -1.10 -2.47 -3.55; Ir -0.80 0.74 -0.83; Si -2.38 -0.59 -4.53; Ir -2.18 1.71 -3.47; Si 2.56 -0.60 -2.33; Si -0.82 -1.70 -1.21; Ir 2.24 1.79 -3.51; Si 1.20 -2.36 -4.56"}}], "doubts": ["Some of these results are doubtful; see the notes after them."], "notes_on_the_results": {"doubts": ["The state at 0.6 Å isn't the lowest that was found. A structure with the guest over 2.4 Å from the site lies 0.27 eV lower, in rev-vdW-DF2 on the structures' mesh, and such structures weren't sought for themselves.", "The state at 0.8 Å isn't the lowest that was found. A structure with the guest over 2.4 Å from the site lies 0.20 eV lower, in rev-vdW-DF2 on the structures' mesh, and such structures weren't sought for themselves.", "The state at 3.5 Å has a whole plane of the film shifted sideways by 0.4 Å, so its energy may depend on the slab's size.", "The state at 3.5 Å isn't the lowest that was found. A structure with one of the film's atoms moved by over 1.5 Å lies 0.63 eV lower, in rev-vdW-DF2 on the structures' mesh, and such structures weren't sought for themselves."]}, "run_times": ["rev-vdW-DF2 single points on a crystal at several volumes in VASP, 2 runs (1 to 8 atoms): 359 to 931 s each on 16 vCPUs (AMD EPYC).", "RPBE single points on a crystal at several volumes in VASP, 2 runs (1 to 8 atoms): 35 to 225 s each on 16 vCPUs (AMD EPYC).", "BEEF-vdW single points on a crystal at several volumes in VASP, 2 runs (1 to 8 atoms): 226 to 875 s each on 16 vCPUs (AMD EPYC, Intel Xeon).", "r²SCAN+rVV10 single points on a crystal at several volumes in VASP, 2 runs (1 to 8 atoms): 80 to 589 s each on 16 vCPUs (AMD EPYC).", "a search with the learned potential PET-MAD, 4 runs (64 atoms): 53 to 93 s each on 16 vCPUs (AMD EPYC, Intel Xeon).", "rev-vdW-DF2 relaxation of a slab in VASP, with the learned potential PET-MAD choosing the steps, 8 runs (64 atoms): 589 to 1,583 s each on 16 vCPUs (AMD EPYC).", "rev-vdW-DF2 single point on a slab in VASP, with Bader's charges by critic2, 4 runs (64 atoms): 502 to 721 s each on 16 vCPUs (AMD EPYC).", "RPBE, BEEF-vdW and r²SCAN+rVV10 single points on a slab in VASP, 4 runs (64 atoms): 1,729 to 4,096 s each on 16 vCPUs (AMD EPYC, Intel Xeon).", "rev-vdW-DF2 test for spin in VASP, 4 runs (64 atoms): 803 to 1,241 s each on 16 vCPUs (AMD EPYC, Intel Xeon).", "rev-vdW-DF2 relaxation of a molecule, and its single points in four functionals, in VASP, 2 runs (2 to 4 atoms): 132 to 213 s each on 16 vCPUs (AMD EPYC)."]}